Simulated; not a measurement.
{"formula": "MgZrPd2Sb2", "space_group": "I-42d", "property": "electric field gradients and quadrupole couplings", "method": {"name": "r²SCAN", "program": "dft", "known_error": "In our tests on 74 crystals, 83 quadrupole couplings of various elements lay typically 10% from the measured ones, and within 25% four times in five, though small ones can be far off."}, "notes": ["The gradients are for atoms at rest. Vzz is the tensor's principal value of largest size. A coupling is the size of eQVzz/h, for the isotope's tabulated quadrupole moment Q (Stone, IAEA, INDC(NDS)-0833, 2021).", "Spin–orbit coupling is left out, which can move the gradients at and beside Sb. In our tests it moved some heavy elements' by next to nothing, and Bi's in Bi₂Se₃ by over half."], "caution": "The crystal's structure or ground state is in some doubt; see the notes after the results.", "values": {"sites": {"Mg": {"Vzz_1e21_V_per_m2": 0.054, "asymmetry": 0.0, "isotope": "25Mg", "quadrupole_coupling_size_MHz": 0.26, "highest_NQR_line_MHz": 0.078}, "Zr": {"Vzz_1e21_V_per_m2": -0.105, "asymmetry": 0.0, "isotope": "91Zr", "quadrupole_coupling_size_MHz": 0.445, "highest_NQR_line_MHz": 0.133}, "Pd": {"Vzz_1e21_V_per_m2": null}, "Sb": {"Vzz_1e21_V_per_m2": -7.88, "asymmetry": 0.78, "Vzz_axis": "at right angles to c", "isotope": "121Sb", "quadrupole_coupling_size_MHz": 104, "highest_NQR_line_MHz": 28.4}}}, "structure": {"cell": {"a": 6.329, "c": 12.722}, "sites": [["Mg", "4a", 0, 0, 0], ["Zr", "4b", 0, 0, 0.5], ["Pd", "8d", 0.2576, 0.25, 0.125], ["Sb", "8c", 0, 0, 0.2469]], "relaxed_in": "r²SCAN", "starting_structure": "a calculated one from the Open Quantum Materials Database"}, "ground_state": {"method": "r²SCAN", "program": "dft", "energy_above_hull_meV_per_atom": 0, "magnetic_order": "none"}, "notes_on_the_results": {"notes": ["In 10²¹ V/m², Vzz comes out as +2.07 (asymmetry 0.23) at Pd. That isn't given as a value, since it's what is left of large parts that cancel, on which our codes have disagreed.", "By Löwdin's projections, Sb's p orbital along the axis of Vzz holds 1.34 electrons, and the two across it 1.33 each on average. These counts move charge from anions to cations, so they compare only between sites with like neighbours, and to about 0.03 electron. In our tests an imbalance of under 0.2 electron followed the gradient poorly.", "The remaining notes are on the crystal's structure and ground state.", "Without spin–orbit coupling, a narrow gap in r²SCAN of a compound of Sb, Te, Hg or Tl can be too wide as well as too narrow."]}, "run_times": {"this_property": ["r²SCAN single point with electric field gradients (12 atoms, 147 k-points): 16 s on 4 vCPUs (AMD EPYC).", "r²SCAN single point (12 atoms, 147 k-points): 24 s on 4 vCPUs (AMD EPYC).", "Together these used 2.7 vCPU-minutes."]}}